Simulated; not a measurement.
{"formula": "C8H2Mn2O6", "space_group": "R-3", "property": "altermagnetism and spin splitting", "method": {"name": "r²SCAN+rVV10", "program": "dft", "known_error": "Its classing of a given order agreed with a second analysis for all 137 antiferromagnets in our tests, so it is as sure as the calculated order and structure."}, "notes": ["The remaining notes are on the crystal's structure and ground state.", "Without a U, the gap in r²SCAN+rVV10 of a compound with moments on an open d shell can be several times too narrow.", "r²SCAN+rVV10 can choose the wrong magnetic order, or give one to a crystal that really has none."], "values": {"is_altermagnet": false, "largest_spin_moment_within_a_sphere_μB": 4.05}, "structure": {"cell": {"a": 26.201, "c": 7.004}, "sites": [["Mn", "18f", 0.0276, 0.3822, 0.3642], ["H", "18f", 0.0287, 0.5254, 0.6638], ["C", "18f", 0.0067, 0.4605, 0.8815], ["C", "18f", 0.0099, 0.5548, 0.9243], ["C", "18f", 0.016, 0.4222, 0.748], ["C", "18f", 0.016, 0.5144, 0.8118], ["O", "18f", 0.0082, 0.3728, 0.8105], ["O", "18f", 0.0203, 0.6057, 0.8445], ["O", "18f", 0.0312, 0.4383, 0.5779]], "relaxed_in": "r²SCAN+rVV10", "starting_structure": "a measured one from the Crystallography Open Database"}, "ground_state": {"method": "r²SCAN+rVV10", "program": "dft", "energy_above_hull_meV_per_atom": 270, "magnetic_order": "antiferromagnetic"}, "notes_on_the_results": {"notes": ["In the calculated order, spins are opposed in all of the Mn–Mn pairs at 3.03 Å. The real crystal's pattern can be another.", "It isn't an altermagnet, since a translation takes one spin's atoms to the other's, which makes the two spins' bands the same at every k-point. None of the orders that were searched is one."]}}